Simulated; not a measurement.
{"film": "amorphous In–Ga oxide (In:Ga = 3:1)", "defect": "one added H", "method": "Plane-wave PAW DFT in VASP 6.6.1, with the potentials In_d, Ga_d_GW, Zn, O and H, at 450 eV, in a periodic amorphous cell of about 72 metal atoms, made self-consistent at the one k-point (¼, ¼, ¼). Each run begins with a rough one in PBEsol, which in a charged cell gives a BRMIX warning, as it starts from neutral atoms. Every run is a single point at a structure that r²SCAN relaxed in our DFT code, in a cell that a learned potential had quenched. A defect's structure is a minimum from a search about one site. It needn't be the lowest there, nor its charge the stable one. The cell has one defect for about 100 O, and a uniform background cancels any charge. Its O are matched to the perfect film's by the least movement, which also names any vacant site, and a distance from the defect is from the nearest of that site and its H. r²SCAN and LAK are meta-GGAs, and HSE06 is a screened hybrid. A shift is a core electron's binding energy, as XPS sees it, less its element's mean in the perfect cell. An initial-state shift has no hole, and is that of the depth of r²SCAN's 1s level, for the metals too. A shift with the hole comes from the cost in total energy of taking an electron from one atom's O 1s, In 3d, Ga 2p or Zn 2p shell and out of the cell, while the valence electrons relax, without spin, and the atoms and the other core electrons are held. That cost less the 1s level's depth is set against its mean over eight O, or two atoms of that metal, drawn at random from the perfect cell, and the difference is added to the initial-state shift. A defect's cell is aligned with the perfect one on the levels of the half of the atoms that lie furthest from the defect. The atoms described are any hydroxyl's O, the nearest metal to any H on metal and, where electrons are trapped, the nearby metal or pair of metals whose spheres gain most s electrons in r²SCAN. Beside an H, those must also match the metals that hold the electrons in our DFT code. If that leaves no O or no metal, the most changed one is added, which is that within 4 Å whose 1s level the defect moves most, up or down. In, Ga and Zn count as bonded to O within 2.65, 2.35 and 2.5 Å, and to H within 2.45, 2.2 and 2.25, and H to O within 1.3.", "film's_making": "The film is modelled by 8 cubic, periodic and stoichiometric cells of 180 atoms, with no surface and no hydrogen of their own. A learned potential cooled each from a melt, at 10 K/ps from 1,900 to 700 K, at no pressure. r²SCAN relaxed the cells to zero pressure, though a cube keeps a shear stress of about 1 GPa, and aged them: it put a vacancy (neutral, and +2) or a proton at each O, or a hydride beside each metal atom, relaxed, undid that and relaxed again, and kept any form that was over 0.04 eV lower with no O–O or metal–metal bond. A wider search can still find lower ones. A sputtered or ALD film isn't made so, and its structure may differ.", "known_errors": "An initial-state shift can have the wrong sign beside a defect: in our first 450 or so defects, r²SCAN's hole added 0.4 to 1.0 eV at a hydroxyl, and took 0.3 to 1.0 eV from a metal with trapped electrons, 0.2 ± 0.1 from a hydride's metal and 0.1 ± 0.2 from an O beside a vacancy. Beside a charged defect that was alone, with no free carriers, the shifts would be roughly 0.2 eV higher for each positive charge and lower for each negative one, which can be 100% of them, and that isn't added. The few drawn atoms leave the zero of the shifts with a hole unsure by about 0.04 eV, or 8% of a shift of 0.5 eV. In five defects' cells, a cutoff of 600 eV or four k-points moved r²SCAN's shifts by at most 0.01 eV, or 2% of their mean size. Between gases, such shifts were within about 5% of those of PySCF with all electrons, though each metal had only two or three gases. No larger cell was tried, and no second code has repeated a film.", "lab_check": "Against hydroxyls' measured O 1s shifts in eight crystalline hydroxides and oxyhydroxides, r²SCAN's were 14% (0.16 eV) off on average, mostly too small, which passes our bar of 25%. LAK's and HSE06's were 12% off. In amorphous InGaZnO₄, ZnGa₂O₄ and ZnAl₂O₄, seven separations of O 1s from a metal's line, less the same in that metal's own oxide, were 92% (0.23 eV) off in r²SCAN, which misses that bar, though the sources themselves scatter by 0.1 to 0.3 eV. The shifts of metal–metal bonds in GaSe and InSe had the right sign and were 33% too small, but are too few for a test. No shift at a vacancy or a hydride was checked.", "series": "XPS shifts: added H atoms in amorphous In–Ga oxide (In:Ga = 3:1)", "cell": {"name": "cell 1, site 102", "atoms_with_no_defect": "In54 Ga18 O108", "side_Å": 13.27, "film's_density_g/cm³": 6.51}, "charge": "−1", "hydrogen_is": "a hydroxyl", "atoms_within_4_Å_of_the_defect_or_described_below,_by_their_numbers_in_this_cell,_xyz_in_Å": "H 180: 0.00 0.00 0.00; O 73: -0.16 -0.71 -0.66; O 166: 1.30 1.44 0.64; O 130: -1.68 0.95 1.45; In 32: 1.81 -1.48 -1.12; In 53: -0.77 -2.48 0.71; In 1: -1.30 0.37 -2.43; In 50: 0.11 1.56 2.40; O 169: -0.72 -1.40 2.41; O 81: 2.83 -1.05 0.68; In 5: 0.90 2.91 -0.74; O 85: -0.71 2.36 -2.05; Ga 67: -2.40 2.19 0.23; O 107: -3.00 0.84 -1.06; O 102: 1.23 -3.19 0.31; O 116: -2.85 -2.03 0.36; O 138: 0.41 -0.42 -3.50; In 16: 3.33 1.00 0.96; O 84: -1.00 3.52 0.30; In 43: -2.50 -0.36 2.92; O 144: 1.05 0.30 3.73; O 132: 3.21 -0.39 -2.18; O 94: 2.16 2.30 -2.35; O 137: -2.21 -1.73 -2.81; In 44: -0.93 4.20 2.39", "about_this_form": ["In r²SCAN this form's highest filled level lies over the conduction edge or within 0.3 eV of it, so in a larger cell the band may take its electrons.", "Its H is bonded as at charge +1, and metals nearby trap the two further electrons. Except in Ga-rich films with no In, such forms nearly always lie over their site's form at +1 in HSE06, even with the Fermi level at the conduction edge."], "atoms": [{"line": "O 1s of atom 73", "is": "a hydroxyl's O", "neighbours_(and_how_many_O_each_metal_has)": "In at 2.17 Å (5 O), In at 2.32 Å (6 O), In at 2.37 Å (6 O); H at 0.978 Å", "from_the_defect_Å": 0.98, "in_the_perfect_film": "In at 2.12 Å (6 O), In at 2.23 Å (6 O), In at 2.25 Å (5 O), In at 2.26 Å (6 O)", "moved_from_there_Å": 0.31, "initial-state_shift_in_r²SCAN_eV": 1.1, "of_which_the_change_from_the_perfect_film_eV": 0.92, "shift_with_the_hole_eV": {"r²SCAN": 1.71, "LAK": 1.86, "HSE06": 1.7}}, {"line": "In 3d of atom 50", "is": "a metal with a share of the trapped electrons", "neighbours": "O at 2.05, 2.12 and 2.13 Å; nearest metal In at 2.84 Å", "from_the_defect_Å": 2.87, "in_the_perfect_film": "O at 2.04, 2.10, 2.12, 2.16 and 2.25 Å; nearest metal In at 3.23 Å", "moved_from_there_Å": 1.43, "s_electrons_gained_in_r²SCAN": 0.14, "initial-state_shift_in_r²SCAN_eV": 0.27, "of_which_the_change_from_the_perfect_film_eV": 0.36, "shift_with_the_hole_eV": {"r²SCAN": -0.54, "LAK": -0.62, "HSE06": -0.63}}, {"line": "In 3d of atom 44", "is": "a metal with a share of the trapped electrons", "neighbours": "O at 2.12, 2.12, 2.20 and 2.30 Å; nearest metal In at 2.84 Å", "from_the_defect_Å": 4.92, "in_the_perfect_film": "O at 2.06, 2.08, 2.12 and 2.13 Å; nearest metal Ga at 3.10 Å", "moved_from_there_Å": 0.18, "s_electrons_gained_in_r²SCAN": 0.1, "initial-state_shift_in_r²SCAN_eV": 0.47, "of_which_the_change_from_the_perfect_film_eV": -0.29, "shift_with_the_hole_eV": {"r²SCAN": -0.25, "LAK": -0.3, "HSE06": -0.33}}], "other_atoms_within_4_Å": {"columns": "the atom (and its neighbours), its distance from the defect in Å, its initial-state shift in r²SCAN, and the change in that from the perfect film, in eV", "rows": ["O 166 (In3) 2.04 0.09 0.20", "O 130 (In2Ga) 2.41 -0.34 -0.38", "In 32 (5 O, was 6 O) 2.60 0.22 0.18", "In 53 (6 O) 2.69 -0.06 0.08", "In 1 (6 O) 2.78 0.22 0.15", "O 169 (In3, was In4) 2.87 -0.61 -0.72", "O 81 (In2Ga) 3.09 -0.30 -0.13", "In 5 (5 O) 3.13 0.09 0.05", "O 85 (In3) 3.21 -0.37 -0.01", "Ga 67 (5 O) 3.25 0.02 -0.01", "O 107 (In3Ga) 3.29 0.34 0.06", "O 102 (In2Ga2) 3.43 0.38 0.16", "O 116 (In4) 3.51 0.36 0.08", "O 138 (In3, was In4) 3.55 -0.17 -0.12", "In 16 (5 O) 3.61 0.18 0.20", "O 84 (In3Ga) 3.67 0.15 -0.17", "In 43 (6 O) 3.86 -0.07 -0.25", "O 144 (In2Ga) 3.88 -0.39 0.09", "O 132 (In2Ga) 3.90 -0.15 0.14", "O 94 (In4) 3.93 0.01 0.02", "O 137 (In4) 3.97 0.10 0.04"]}, "initial-state_shifts_in_r²SCAN_of_the_cell's_107_O_other_than_a_hydroxyl's": {"mean_change_from_the_perfect_film_of_the_14_within_4_Å_eV": -0.05, "greatest_eV": {"here": 0.96, "at_the_same_sites_in_the_perfect_film": 1.23}, "number_over_+0.8_eV": {"here": 3, "at_the_same_sites_in_the_perfect_film": 3}}, "rough_addition_to_the_shifts_beside_the_defect_if_it_were_alone,_with_no_background_or_free_carriers,_as_a_point_charge_in_the_film's_calculated_static_permittivity_eV": -0.17, "mean_seconds_for_one_hole_on_16_vCPUs,_with_the_last_two_starting_from_r²SCAN's_orbitals": {"the start in PBEsol": 336, "r²SCAN": 502, "LAK": 836, "HSE06": 3359}, "run_times": ["r²SCAN ground state, with core levels and field gradients, in VASP, 2 runs (180 to 181 atoms): 640 to 932 s each on 16 vCPUs (AMD EPYC, Intel Xeon).", "single points with a core hole in r²SCAN, then LAK, then HSE06, in VASP, 3 runs (181 atoms): 4,925 to 5,250 s each on 16 vCPUs (AMD EPYC).", "LAK ground state, with core levels and field gradients, in VASP (181 atoms): 1,296 s on 16 vCPUs (AMD EPYC).", "HSE06 ground state, with core levels and field gradients, in VASP (181 atoms): 3,243 s on 16 vCPUs (Intel Xeon)."]}